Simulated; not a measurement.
{"formula": "CaMgSi", "space_group": "P-62m", "property": "band gap", "method": {"name": "HSE06, without phonons or spin–orbit coupling, but for the values that name the coupling", "program": "dft", "known_error": "In our tests on 27 semiconductors to which it gave under 1 eV, HSE06 missed the measured gap by 0.2 eV on average."}, "notes": ["The change that spin–orbit coupling makes to the gap is from HSE06 made self-consistent with it."], "values": {"band_gap_eV": 0.33, "gap_type": "direct", "valence_top_at": "Γ", "conduction_bottom_at": "Γ", "least_direct_gap_eV": 0.33, "band_gap_with_spin_orbit_eV": 0.33, "least_direct_gap_with_spin_orbit_eV": 0.33}, "measured": ["Measured on CaMgSi (Pnma): band gap 0.26 eV (photoemission)."], "structure": {"cell": {"a": 7.273, "c": 4.456}, "sites": [["Ca", "3f", 0.4235, 0, 0], ["Mg", "3g", 0.7486, 0, 0.5], ["Si", "1a", 0, 0, 0], ["Si", "2d", "1/3", "2/3", 0.5]], "relaxed_in": "r²SCAN", "starting_structure": "a calculated one from the Open Quantum Materials Database"}, "ground_state": {"method": "r²SCAN", "program": "dft", "energy_above_hull_meV_per_atom": 13, "band_gap_eV": 0.12, "magnetic_order": "none"}, "notes_on_the_results": {"notes": ["The remaining notes are on the crystal's structure and ground state.", "The crystal lies 13 meV per atom above another structure of this formula, a measured one (COD 4000954) in space group Pnma."]}, "run_times": {"this_property": ["HSE06 single point with band energies, 3 runs (9 atoms, 96 k-points): from 18 s (bands at 2 k-points) to 30 s (bands at 3 k-points) on 16 vCPUs (AMD EPYC), summing to 76 s.", "r²SCAN+SOC single point with band energies (9 atoms, 96 k-points, with a search for the band edges over many further k-points): 8 s on 16 vCPUs (AMD EPYC).", "HSE06+SOC single point (9 atoms, 96 k-points): 81 s on 16 vCPUs (AMD EPYC).", "HSE06+SOC single point with band energies, 2 runs (9 atoms, 96 k-points, bands at 3 k-points): 4.4 to 4.5 min each on 16 vCPUs (AMD EPYC).", "Together these used 3.1 vCPU-hours."]}}